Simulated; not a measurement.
{"formula": "SrMnO2I", "space_group": "Cmcm", "property": "magnetocrystalline anisotropy and orbital moments", "method": {"name": "r²SCAN with spin–orbit coupling, in the projected form, by second variation", "program": "dft", "known_error": "Our tests hardly cover such a crystal, and so don't give its error. r²SCAN has no unique form for spins that can tilt. On 60 random magnets with small cells, in the DFT code but with older PAW data and coarser k-meshes, the spin–orbit part in its multicollinear form, which we trust less, differed from the projected form's by a median of 21%, and had the other sign for 6. In the projected form, second variation came within 10% of self-consistent runs for 56 of the 58 of those that had both."}, "notes": ["Spin–orbit coupling is added to the collinear state by second variation. In r²SCAN the spin moments within atomic spheres are Mn ±3.16 μB. This calculation leaves out the U, so its moments and gap differ from the ground state's. Without spin–orbit coupling, and on a rough k-mesh, the gap is about 2.7 eV.", "None of the insulators with first-row d³ or high-spin d⁵ ions that we set against measurement had a measured anisotropy over 0.3 meV per magnetic atom. Where the calculated one was larger, PBE and r²SCAN have differed by as much as a factor of two or three.", "The anisotropy is for 0 K, and includes the dipolar energy. We haven't tested the orbital moments against measurements.", "The remaining notes are on the crystal's structure and ground state.", "In our tests on oxides, the gap in r²SCAN with a U missed measured ones by 0.5 eV on average, and was about as often too wide as too narrow.", "With spin–orbit coupling a gap in r²SCAN+U is usually too narrow, so it needn't be nearer the real one than the gap without.", "r²SCAN+U can choose the wrong magnetic order, or give one to a crystal that really has none."], "caution": "Some of these results are doubtful; see the notes after them.", "structure": {"cell": {"a": 5.884, "b": 13.241, "c": 5.535}, "sites": [["Sr", "4c", 0, 0.1024, 0.25], ["Mn", "4c", 0, 0.4927, 0.25], ["O", "8e", 0.28, 0, 0], ["I", "4c", 0, 0.7433, 0.25]], "relaxed_in": "r²SCAN+U (U = 1.7 eV on Mn)", "starting_structure": "a calculated one from the Alexandria database"}, "values": {"anisotropy_constant_MJ_per_m3": 0.9, "anisotropy_energy_meV_per_magnetic_atom": 0.61, "easy_axis": "b", "direction_is_clear_of_the_known_error": null, "orbital_moments_μB": {"spins along b": {"Mn": -0.016, "I": 0.0}, "spins along c": {"Mn": 0.0, "I": 0.005}}}, "ground_state": {"method": "r²SCAN+U", "program": "dft", "energy_above_hull_meV_per_atom": 0, "magnetic_order": "antiferromagnetic"}, "notes_on_the_results": {"notes": ["In the calculated order, spins are opposed in all of the Mn–Mn pairs at 2.77 Å. The real crystal's pattern can be another.", "These values may be far off, even in sign, since it is an insulator whose Mn has 4 of one spin's d orbitals, and none of the other's, over 80% full.", "The easiest direction comes out as b. Spins along c cost 0.61 meV per magnetic atom more, and along a, the hardest, 0.61. The barrier between the first two is K = 0.90 MJ/m³. The order has less symmetry than the crystal, and this is for the domain whose spins are reversed by the shortest step along [1 −1 0] and kept by that along [110].", "In meV per magnetic atom, the energy along c less that along b is made of +0.53 from spin–orbit coupling in second variation and +0.08 from the dipolar fields between the atoms (without a sample's shape). Half the change in each element's spin–orbit energy is Sr +0.00, Mn +0.55, O +0.00, I −0.02. That splits what two elements cause together equally between them, and would add up to the first part if second order were exact.", "Orbital moments are means over a site's atoms, projected on orthogonalised (Löwdin) atomic orbitals, in second variation, and positive where parallel to the atom's spin.", "The dipolar part is summed over the spin density of the run without spin–orbit coupling. It leaves out each atom's field on itself, taking an atom to be all the points that lie nearest to it. With touching spheres as the atoms, it would be +0.13 meV per magnetic atom, in place of +0.08.", "In its projected form, r²SCAN sees the spin density only along the direction that is being tested, so a tilt of the spins away from that direction has no exchange field.", "The finest k-mesh has 192 points, with a smearing of 0.05 eV. The directions are compared by their free energies at that smearing. The PAW data and the cutoff, of 594 eV, are the defaults of the DFT code."]}, "run_times": {"this_property": ["r²SCAN single point (20 atoms, 24 k-points, spin-polarised): 29 s on 8 vCPUs (Intel Xeon).", "NumPy and SciPy, dipolar sum over the spin density: 20 s on 8 vCPUs (Intel Xeon).", "r²SCAN single point with force-theorem magnetic anisotropy, continued from the converged state, 2 runs (20 atoms, 24 k-points, spin-polarised): 1.9 min and 5.7 min (192-point k-mesh for the non-self-consistent bands) on 8 vCPUs (Intel Xeon).", "Together these used 68 vCPU-minutes."]}}